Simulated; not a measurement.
{"formula": "Li3BS3", "space_group": "Pnma", "property": "lattice thermal conductivity", "of": {"temperature_K": 300}, "method": {"name": "the phonons' Boltzmann equation with three-phonon, four-phonon and isotope scattering, and wave-like tunnelling between branches, on forces from r²SCAN", "program": "Our DFT code, phono3py 4.13 and FourPhonon 1.3, with our own scripts for the force constants", "known_error": "In our test of r²SCAN near 300 K on 44 crystals that are bonded in three dimensions, it lay typically 13% above single crystals' measured values and 50% above polycrystals', and one in ten was off by a factor of 2."}, "notes": ["The conductivity is a mean over directions, for the perfect lattice as it is at 0 K, whether or not that survives to this temperature.", "The force constants were fitted to the forces in 50 randomly displaced supercells, with Born charges found by perturbation theory in our DFT code with r²SCAN.", "The strongest bonds set the cubic forces' share, which says little of a loosely held atom.", "The carriers' medians are weighted by the heat that each mode carries, and that of the free path needn't be the product of the other two. These medians follow whichever modes still carry the heat, so more scattering can raise them.", "Branches are counted from the lowest at each wavevector.", "The phonons' mesh has 175 wavevectors, and a listed mode's share of the heat is that of all its equivalent wavevectors together. The modes nearest Γ also stand for the longer waves that the mesh misses, so their shares, and those of the lowest frequencies, depend on the mesh.", "Tunnelling between branches is in the conductivity, and is left out of the shares of the heat and of the medians.", "An element's sites are numbered in the order in which the structure lists them.", "Wavevectors q are in the reciprocal axes of the conventional cell.", "The remaining notes are on the crystal's structure and ground state.", "The gap in r²SCAN is typically 20 to 30% too narrow, by our tests."], "caution": "The crystal's structure or ground state is in some doubt; see the notes after the results.", "structure": {"cell": {"a": 8.117, "b": 10.099, "c": 6.164}, "sites": [["Li", "4c", 0.0045, 0.25, 0.0479], ["Li", "8d", 0.17, 0.5095, 0.6039], ["B", "4c", 0.3809, 0.25, 0.8824], ["S", "4c", 0.2976, 0.25, 0.1584], ["S", "8d", 0.078, 0.5939, 0.2417]], "relaxed_in": "r²SCAN", "starting_structure": "a measured one from the Crystallography Open Database"}, "values": {"conductivity_W_per_m_K": 3.0, "conductivity_by_axis_W_per_m_K": {"a": 3.3, "b": 2.6, "c": 3.0}, "isotopically_pure_conductivity_W_per_m_K": 3.0, "conductivity_in_100_nm_grains_W_per_m_K": 2.2, "conductivity_by_axis_within_one_100_nm_grain_W_per_m_K": {"a": 2.4, "b": 1.9, "c": 2.2}, "frequency_below_which_heat_is_carried_in_100_nm_grains_cm-1": {"50%": 57, "90%": 131}, "percent_of_heat_by_the_lowest_three_branches_in_100_nm_grains": 61, "lattice_thermal_diffusivity_mm2_per_s": 1.6, "isochoric_heat_capacity_MJ_per_m3_K": 1.85, "heat_carriers": {"median_free_path_nm": 30, "median_speed_km_per_s": 2.5, "median_lifetime_ps": 11, "percent_of_heat_capacity_that_carries_half_the_heat": 0.96}, "frequency_below_which_heat_is_carried_cm-1": {"50%": 49, "90%": 118}, "percent_of_heat_by_frequency_cm-1": {"0 to 40": 36, "40 to 60": 29, "60 to 80": 15, "80 to 100": 6, "100 to 120": 5, "120 to 140": 4, "140 to 160": 2, "over 160": 3}, "percent_of_heat_by_branch": {"1": 24, "2": 26, "3": 20, "4": 5, "5": 2, "6": 2, "7 to 84": 20}, "modes_that_carry_the_most_heat": [{"branch": 3, "at": "q = (1/5, 0, 0)", "equivalent_wavevectors": 2, "frequency_cm-1": 42, "speed_km_per_s": 5.0, "lifetime_ps": 22, "percent_of_heat": 4.0}, {"branch": 2, "at": "q = (1/5, 0, 1/7)", "equivalent_wavevectors": 4, "frequency_cm-1": 32, "speed_km_per_s": 2.8, "lifetime_ps": 39, "percent_of_heat": 3.5}, {"branch": 3, "at": "q = (0, 0, 1/7)", "equivalent_wavevectors": 2, "frequency_cm-1": 40, "speed_km_per_s": 5.0, "lifetime_ps": 21, "percent_of_heat": 3.4}, {"branch": 3, "at": "q = (0, 1/5, 0)", "equivalent_wavevectors": 2, "frequency_cm-1": 37, "speed_km_per_s": 5.1, "lifetime_ps": 25, "percent_of_heat": 3.3}, {"branch": 2, "at": "q = (1/5, 1/5, 0)", "equivalent_wavevectors": 4, "frequency_cm-1": 32, "speed_km_per_s": 3.0, "lifetime_ps": 32, "percent_of_heat": 3.0}, {"branch": 1, "at": "q = (1/5, 1/5, 1/7)", "equivalent_wavevectors": 8, "frequency_cm-1": 35, "speed_km_per_s": 2.6, "lifetime_ps": 21, "percent_of_heat": 2.8}, {"branch": 2, "at": "q = (1/5, 1/5, 1/7)", "equivalent_wavevectors": 8, "frequency_cm-1": 39, "speed_km_per_s": 2.8, "lifetime_ps": 17, "percent_of_heat": 2.6}, {"branch": 3, "at": "q = (1/5, 1/5, 0)", "equivalent_wavevectors": 4, "frequency_cm-1": 50, "speed_km_per_s": 4.2, "lifetime_ps": 12, "percent_of_heat": 2.5}], "heat_capacity_weighted_anharmonic_linewidth_percent_of_frequency": 3.0, "cubic_forces_at_classical_thermal_displacements_percent_of_harmonic": 20, "four_phonon_percent_of_heat_carrying_phonons_scattering": 12, "tunnelling_percent_of_conductivity": 8}, "ground_state": {"method": "r²SCAN", "program": "our DFT code", "energy_above_hull_meV_per_atom": 0, "magnetic_order": "none"}, "notes_on_the_results": {"notes": ["The conductivity would be 13% higher without four-phonon scattering, and 1% lower in the relaxation-time approximation.", "Our own correction for the longest sound waves, which phono3py's mesh samples poorly, gives 15% of the conductivity.", "The grains' walls are taken to scatter every phonon. The conductivity in grains includes 0.24 W/(m K) of tunnelling, which was calculated again with the walls' scattering added to the modes' widths. The values by axis within one grain include tunnelling.", "Tunnelling isn't calculated again for the mean values without four-phonon scattering and with one isotope of each element, but is held at 0.23 W/(m K).", "By the fitted force constants, the lowest optical mode at Γ is 55 cm⁻¹, moving the atoms mostly along a, with 81% of its kinetic energy on S (81% on S2) and 19% on Li (18% on Li2); and the lowest mode of the waves that double the cell, at q = (0, 1/2, 0), is 34 cm⁻¹, moving the atoms mostly along a, with 77% of its kinetic energy on S (60% on S2 and 17% on S1) and 18% on Li (14% on Li2). Under 40 cm⁻¹ the fit can be off by tens of cm⁻¹, and can hide a weak instability. A mode can be low because its atoms are heavy, so these shares needn't show which atom is held most loosely.", "A separate calculation of its harmonic spectrum, by frozen waves, found no imaginary mode at its own wavevectors.", "The remaining notes are on the crystal's structure and ground state.", "Only estimates put some other structures of this formula higher, so one may still be lower. They rest partly on a stored DFT result in ABINIT's r²SCAN, shifted by a fit to the scale of our DFT code's r²SCAN, and partly on a structure that a learned potential relaxed, and DFT didn't."]}, "run_times": {"this_property": ["Drawing of randomly displaced supercells: 2 s on 4 vCPUs (AMD EPYC).", "Our DFT code, r²SCAN single point, 54 runs: from 9 s (140 atoms, 2 k-points) to 31 s (140 atoms, 9 k-points) on 16 vCPUs, summing to 13 min.", "Our DFT code, r²SCAN DFPT permittivity and Born charges with their ground state (28 atoms, 24 k-points, further k-points of its own for the field's response): 14 s on 16 vCPUs (AMD EPYC).", "phono3py and FourPhonon, phonon Boltzmann transport with three-phonon scattering and randomly sampled four-phonon processes, after a fit of force constants to given forces (28 atoms, 175 three-phonon q-points): 4.1 min on 16 vCPUs (Intel Xeon).", "Together these used 4.6 vCPU-hours."]}}